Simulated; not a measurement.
{"formula": "TlC6OF5", "space_group": "P-1", "property": "effective masses", "method": {"name": "r²SCAN+rVV10 without spin–orbit coupling or phonons, as the bare bands' conductivity masses, averaged over each edge's carriers at 300 K", "program": "The DFT code and BoltzTraP2 26.3.1", "known_error": "We have no test on bands as narrow as its holes', whose masses depend strongly on the functional, and whose real carriers often hop as small polarons, while in our tests the electrons' masses of 12 semiconductors were 8% off HSE06's."}, "notes": ["A carrier's mass is the harmonic mean over directions.", "The distance to the next band is the least at one k-point, among the states within 0.1 eV of the edge.", "A density-of-states mass gives the effective density of states at 300 K, and can lie under the conductivity mass where a band isn't parabolic.", "Spin–orbit coupling on its heavy atoms can change the masses markedly.", "Coordinates of k are in the reciprocal axes of the conventional cell.", "The remaining notes are on the crystal's structure and ground state.", "The gap in r²SCAN+rVV10 is typically 20 to 30% too narrow, by our tests."], "structure": {"cell": {"a": 4.161, "b": 8.913, "c": 9.683, "alpha": 109.17, "beta": 102.21, "gamma": 88.6}, "sites": [["Tl", "2i", 0.1975, 0.344, 0.3215], ["C", "2i", 0.0097, 0.8825, 0.3057], ["C", "2i", 0.0241, 0.2258, 0.6232], ["C", "2i", 0.2023, 0.1278, 0.8288], ["C", "2i", 0.2679, 0.3501, 0.6801], ["C", "2i", 0.4462, 0.2485, 0.8895], ["C", "2i", 0.4768, 0.3555, 0.8164], ["O", "2i", 0.2927, 0.454, 0.6127], ["F", "2i", 0.1715, 0.0232, 0.8979], ["F", "2i", 0.1918, 0.7869, 0.5063], ["F", "2i", 0.252, 0.9959, 0.3648], ["F", "2i", 0.2789, 0.5309, 0.1214], ["F", "2i", 0.3446, 0.7394, 0.9811]], "relaxed_in": "r²SCAN+rVV10", "starting_structure": "a measured one from the Crystallography Open Database"}, "values": {"electron_mass_mₑ": 0.71, "electron_masses_by_direction_mₑ": {"at 28° from [110]": 0.6, "at 21° from [1−10]": 0.67, "at 6° from c": 0.92}, "electron_density_of_states_mass_mₑ": 0.71, "effective_density_of_conduction_states_at_300_K_per_cm3": 1.5e+19, "conduction_bottom_at": "zone-boundary point k = (0, 0.5, −0.5)", "distance_to_the_next_conduction_band_eV": 0.47, "hole_mass_mₑ": 6.8, "hole_masses_by_direction_mₑ": {"at 19° from b": 4.4, "at 15° from a": 7.6, "at 11° from the normal to the ab plane": 12}, "hole_density_of_states_mass_mₑ": 4.9, "effective_density_of_valence_states_at_300_K_per_cm3": 2.7e+20, "valence_top_at": "zone-boundary point k = (0.5, 0, 0)", "distance_to_the_next_valence_band_eV": 0.06}, "ground_state": {"method": "r²SCAN+rVV10", "program": "dft", "energy_above_hull_meV_per_atom": 357, "magnetic_order": "none"}, "notes_on_the_results": {"notes": ["The remaining notes are on the crystal's structure and ground state.", "Its volume ends 5% smaller than in the measured structure from which it began. The calculation leaves out thermal and zero-point expansion."]}, "run_times": {"this_property": ["r²SCAN+rVV10 single point with band energies, 5 runs (26 atoms, 36 k-points): from 14 s (bands at 98 k-points) to 23 s (bands at 320 k-points) on 16 vCPUs (AMD EPYC), summing to 95 s.", "BoltzTraP2, band interpolation and Boltzmann transport (26 atoms, 3 bands, 598 irreducible k-points): 7 s on 4 vCPUs (Intel Xeon).", "Together these used 26 vCPU-minutes."]}}